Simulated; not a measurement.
{"formula": "BaPd3Pt2", "space_group": "P6/mmm", "property": "optical response and colour of a metal", "method": {"name": "r²SCAN", "program": "dft", "known_error": "In our tests on 21 metals, its reflectance near 633 nm missed the measured one by 4 percentage points in the median, but by 19 to 28 in copper, TiN and AuAl₂, and in an earlier test by 38 in VN."}, "notes": ["The spectrum is that of independent particles, without local fields or spin–orbit coupling. The free electrons' damping isn't calculated, but taken as 0.1 eV. The transitions between bands are smeared by 0.1 eV, and their lifetimes, which would smooth peaks and dips, are left out.", "A reflectance is a flat surface's at normal incidence, and the colour is that of its mirror reflection in daylight. They and ε are means over polarisations. The film is free-standing and has that mean ε, and the sunlight is AM1.5G. The sphere is far smaller than the wavelength, and a value for a range is a mean over photon energy.", "The lowest plasmon is taken as the first energy at which ε₁ rises through zero with an ε₂ under 2, or under 5 if that zero is sharp. The strongest peak of energy loss can lie far higher."], "structure": {"cell": {"a": 5.632, "c": 4.263}, "sites": [["Ba", "1a", 0, 0, 0], ["Pd", "3g", 0.5, 0, 0.5], ["Pt", "2c", "1/3", "2/3", 0]], "relaxed_in": "r²SCAN", "starting_structure": "a calculated one from the Open Quantum Materials Database"}, "values": {"unscreened_plasma_energy_of_free_electrons_eV": 4.26, "least_unscreened_plasma_energy_over_polarisations_eV": 3.32, "polarisation_of_plasmon_and_onset": "along c", "lowest_plasmon_eV": 7.18, "interband_onset_eV": null, "reflectance_percent": {"450 nm": 58, "550 nm": 58, "633 nm": 63, "650 nm": 63}, "permittivity_at_633_nm": {"ε1": -8.5, "ε2": 20}, "interband_ε2": {"0.5 eV": 56, "0.75 eV": 43, "1 eV": 35, "1.25 eV": 31, "1.5 eV": 27, "2 eV": 19, "3 eV": 10, "5 eV": 5.9}, "plasmonic_quality_−ε1/ε2_at_633_nm": 0.42, "colour_CIELAB": {"L*": 81, "a*": 2, "b*": 1, "C*": 2}, "sunlight_absorbed_by_an_opaque_piece_percent": 38, "daylight_through_a_10_nm_film_percent": 25, "width_of_hyperbolic_range_eV": 0.0, "absorption_of_a_small_sphere_in_water_um2_per_um3": {"400 to 700 nm": 16, "700 to 1350 nm": 4.3}, "mean_interband_ε2_from_800_to_2500_nm": 37}, "ground_state": {"method": "r²SCAN", "program": "dft", "energy_above_hull_meV_per_atom": 78, "magnetic_order": "none"}, "notes_on_the_results": {"notes": ["The free electrons' plasma energy is 4.26 eV (3.3 across c and 5.7 along c). The plasmon is given for light polarised along c, where the crystal conducts best. With the transitions between bands, the lowest plasmon lies at 7.18 eV, where that polarisation's ε₁ rises through zero and ε₂, with the free electrons' part, is 1.7. By axis, the lowest plasmons are: none under 8 eV (a zero at 0.91 eV is too damped) across c and 7.18 eV along c.", "For light polarised along c, the ε₂ of the transitions between bands is already over 1 at 0.3 eV, the lowest energy that is looked at, so no onset is given. A clear window, in which it stays under 1 just above the plasmon, is looked for only where the plasmon lies under 5 eV.", "At 633 nm, by axis, ε is −3.2 + 20i across c and −19 + 21i along c. Depending on the polarisation, it reflects 57% across c and 74% along c, a contrast of 18 points by the unrounded values.", "The absorption of a small sphere of it in water has no strong, clear peak between 0.5 and 5 eV, but rises to 81 μm² per μm³ by 5 eV. The sphere's plasmon needs ε₁ near −3.5 and a small ε₂.", "From 0.92 eV to 1.74 eV, ε₁ is negative for one polarisation and positive for another, and that is the widest of several such stretches. But to count as hyperbolic it has to be larger in size than ε₂ in both, and no such range is 0.05 eV wide. Within that stretch it comes nearest at 1.44 eV, where ε is 5.9 + 25i across c and −26 + 33i along c."]}, "run_times": {"this_property": ["r²SCAN single point with independent-particle optics (6 atoms, 640 k-points, 116 bands, k·p interpolation between the k-points): 64 s on 4 vCPUs (AMD EPYC)."]}}